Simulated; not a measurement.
{"formula": "Ti2CoNiIr2Al2", "space_group": "P-4m2", "property": "magnetic moments under pressure", "method": {"name": "r²SCAN, from cells of slightly less and more volume with the shape and atoms relaxed, at 0 K", "program": "dft", "known_error": "In our tests of r²SCAN on three strongly magnetic metals, the net moment's fall with pressure was within 12% of the measured one in two of them, but three times too small in YFe₂, and in 29 crystals whose d ln m/d ln V was 1 or more, another meta-GGA found no magnetic order in half, and typically differed by a factor of two in the rest."}, "notes": ["The values leave out spin–orbit coupling.", "The remaining notes are on the crystal's structure and ground state.", "r²SCAN can give a metal moments that are too large, or that the real one lacks, and can choose the wrong order."], "values": {"log_moment_slope_with_log_volume": 1.02, "hydrostatic_bulk_modulus_GPa": 209}, "structure": {"cell": {"a": 4.24, "c": 6.002}, "sites": [["Ti", "2g", 0, 0.5, 0.2487], ["Co", "1a", 0, 0, 0], ["Ni", "1c", 0.5, 0.5, 0.5], ["Ir", "1b", 0.5, 0.5, 0], ["Ir", "1d", 0, 0, 0.5], ["Al", "2g", 0, 0.5, 0.7502]], "relaxed_in": "r²SCAN", "starting_structure": "a calculated one from the Open Quantum Materials Database"}, "ground_state": {"method": "r²SCAN", "program": "dft", "energy_above_hull_meV_per_atom": 0, "magnetic_order": "antiferromagnetic"}, "notes_on_the_results": {"notes": ["With 2% less and more volume (steps of 0.02 in ln V), and the shape and atoms relaxed, in the same magnetic order, the pressure changes by +4.37 and −4.00 GPa, which is a bulk modulus of 209 GPa. Each 1% of volume changes a by 0.33% and c by 0.35%.", "The integral of the spin density's size, which is 0.24 μB per atom, changes by −2.06% when squeezed and by +2.03% when stretched, so d ln m/d ln V is 1.02."]}, "run_times": {"this_property": ["r²SCAN relaxation in a fixed cell, 5 runs (16 atoms, 392 k-points, spin-polarised): from 29 s (1 step) to 54 s (3 steps) on 16 vCPUs (AMD EPYC), summing to 3.5 min."]}}